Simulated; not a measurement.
{"material": "amorphous Al₀.₆Si₀.₄O₁.₇ on SiGe", "family": "amorphous insulators on silicon, germanium and other cubic channels", "design": {"channel": "SiGe", "host": "Al", "guest": "Si", "share": 0.4, "nitrogen": 0}, "what": "one periodic stack of amorphous Al₀.₆Si₀.₄O₁.₇ and SiGe(001), with two interfaces", "formula": "Al30Ge44O101Si64", "method": "A stack is periodic, with two abrupt interfaces on SiGe(001), and has no native oxide, interlayer, hydrogen or fixed charge. The insulator has just enough extra anions to take the electrons of the faces' cut bonds. The channel is an unstrained, ordered cell of eight atoms, and not a random alloy. The insulator was melted and quenched between the faces by the learned potential PET-MAD, with every mass set to 25 u, under restraints that keep the channel whole, its back bonds free of anions, the anions apart and the film unpolarised. Then r²SCAN relaxed it for up to about eight steps at one k-point, with the channel's inner planes held, and lined up the two sides by the potentials at their atoms. The insulator's edges are medians over 6 cells of the glass alone, which PET-MAD quenched and r²SCAN relaxed. They are from PBE0 with 1/ε∞ of exact exchange, in one snapshot of PET-MAD's zero-point and 300 K vibrations. The channel's edges are HSE06's at r²SCAN's lattice, with the valence edge raised as spin–orbit coupling raises r²SCAN's. The code is our DFT code, but for the channel's lattice and spin–orbit shift and the glass's ε∞, which are VASP's.", "check_against_measurements": {"summary": "This method failed its check, against internal photoemission from one group on 12 channels and photoemission from seven groups on silicon. Between channels, a change in the insulator's conduction edge over the channel's valence edge was 0.68 eV off (root mean square), where 0.5 was allowed and predicting no change gives 0.70. A change of insulator was 0.69 eV off for electrons, against 0.64, and 0.87 for holes, against 0.92. Without silica, both were about twice as far off as predicting no change. Against internal photoemission, the conduction edges of insulators other than silica lay 0.5 eV too low on silicon, on average, and 0.5 eV too high on germanium. Barriers for holes were 0.7 eV too high on average, and Al₂O₃'s and HfO₂'s on silicon 0.9 to 2.3 eV too high. Nine of the alloy channels weren't compared, SiGe among them. The channel's gap, which the barrier for electrons subtracts, is unchecked, as are the density, the permittivity and the bonds.", "properties": {}}, "caveats": ["The potential feels no long-range field, and it sets where the ions near the interface end up, and so the interface's dipole. Melting eight pairs again in r²SCAN moved their mean barriers by up to 0.7 eV, and the standard errors leave that out.", "A stack has a gap if r²SCAN gives it over 0.3 eV at its one k-point. The others are averaged in, and the mean is unsound if they are the majority.", "By our own rule, a cell is partly crystallised if its cations' strongest Bragg peak is over half a perfect crystal's. Glassy ones have 0.15 to 0.4 of it, and some lie between.", "The hybrid's gaps of these glasses can miss those of real films by about 2 eV either way. Silica's is 9.9 eV against a measured 8.9 (Afanas'ev and Stesmans, 2000)."], "this_stack": {"electron_barrier_ev": 2.68, "hole_barrier_ev": 4.581, "r2scan_gap_at_one_k_point_ev": 1.183}, "mean_of_all_stacks": {"electron_barrier_ev": 3.029, "hole_barrier_ev": 4.23, "percent_with_a_gap": 80.0}, "partly_crystallised": false, "strongest_bragg_peak_of_the_cations": 0.223, "mean_atom_of_the_channel_faces": {"bonds_to_insulator_anions": 2.062, "bonds_to_insulator_cations": 0.0, "bonds_along_the_face": 0.0, "share_with_under_four_bonds": 0.0}, "largest_force_left_ev_angstrom": 0.088, "quench_ps": 13.8, "structure_from_learned_potential": {"lattice_angstrom": [[11.106, 0.0, 0.0], [0.0, 11.106, 0.0], [0.0, 0.0, 33.138]], "sites_fractional": [["Si", 0.9849, 0.9872, 0.4193], ["Ge", 0.2564, 0.2489, 0.4177], ["Si", 0.9961, 0.474, 0.4169], ["Ge", 0.2848, 0.7732, 0.415], ["Si", 0.4863, 0.9804, 0.4181], ["Ge", 0.7794, 0.2673, 0.4141], ["Si", 0.5551, 0.5169, 0.4276], ["Ge", 0.7704, 0.7442, 0.4232], ["Si", 0.1274, 0.3701, 0.3751], ["Ge", 0.3823, 0.1183, 0.3763], ["Si", 0.1272, 0.8792, 0.3783], ["Ge", 0.4049, 0.6199, 0.3811], ["Si", 0.6263, 0.3778, 0.3785], ["Ge", 0.885, 0.1191, 0.3744], ["Si", 0.6282, 0.8689, 0.3804], ["Ge", 0.8934, 0.6213, 0.3774], ["Si", 0.0056, 0.2487, 0.3339], ["Ge", 0.2469, 0.0029, 0.3349], ["Si", 0.0082, 0.7531, 0.3358], ["Ge", 0.2563, 0.5044, 0.3377], ["Si", 0.5044, 0.2514, 0.3366], ["Ge", 0.7455, 0.9981, 0.3361], ["Si", 0.5094, 0.75, 0.3358], ["Ge", 0.7496, 0.5047, 0.3362], ["Si", 0.1223, 0.125, 0.2933], ["Ge", 0.3778, 0.375, 0.2933], ["Si", 0.1223, 0.625, 0.2933], ["Ge", 0.3778, 0.875, 0.2933], ["Si", 0.6223, 0.125, 0.2933], ["Ge", 0.8778, 0.375, 0.2933], ["Si", 0.6223, 0.625, 0.2933], ["Ge", 0.8778, 0.875, 0.2933], ["Si", 0.0027, 0.0, 0.2514], ["Ge", 0.2472, 0.25, 0.2514], ["Si", 0.0027, 0.5, 0.2514], ["Ge", 0.2472, 0.75, 0.2514], ["Si", 0.5027, 0.0, 0.2514], ["Ge", 0.7472, 0.25, 0.2514], ["Si", 0.5027, 0.5, 0.2514], ["Ge", 0.7472, 0.75, 0.2514], ["Si", 0.1223, 0.375, 0.2095], ["Ge", 0.3778, 0.125, 0.2095], ["Si", 0.1223, 0.875, 0.2095], ["Ge", 0.3778, 0.625, 0.2095], ["Si", 0.6223, 0.375, 0.2095], ["Ge", 0.8778, 0.125, 0.2095], ["Si", 0.6223, 0.875, 0.2095], ["Ge", 0.8778, 0.625, 0.2095], ["Si", 0.0027, 0.25, 0.1676], ["Ge", 0.2472, 0.0, 0.1676], ["Si", 0.0027, 0.75, 0.1676], ["Ge", 0.2472, 0.5, 0.1676], ["Si", 0.5027, 0.25, 0.1676], ["Ge", 0.7472, 0.0, 0.1676], ["Si", 0.5027, 0.75, 0.1676], ["Ge", 0.7472, 0.5, 0.1676], ["Si", 0.1223, 0.125, 0.1257], ["Ge", 0.3778, 0.375, 0.1257], ["Si", 0.1223, 0.625, 0.1257], ["Ge", 0.3778, 0.875, 0.1257], ["Si", 0.6223, 0.125, 0.1257], ["Ge", 0.8778, 0.375, 0.1257], ["Si", 0.6223, 0.625, 0.1257], ["Ge", 0.8778, 0.875, 0.1257], ["Si", 0.0059, 0.9942, 0.0847], ["Ge", 0.2501, 0.251, 0.0821], ["Si", 0.998, 0.5058, 0.0835], ["Ge", 0.2512, 0.7477, 0.0815], ["Si", 0.4994, 0.0027, 0.0825], ["Ge", 0.7474, 0.2537, 0.0835], ["Si", 0.5026, 0.4994, 0.0814], ["Ge", 0.7483, 0.7526, 0.084], ["Si", 0.1158, 0.3783, 0.0432], ["Ge", 0.3857, 0.1326, 0.0376], ["Si", 0.1222, 0.8727, 0.0402], ["Ge", 0.3831, 0.6255, 0.0369], ["Si", 0.6312, 0.3829, 0.0386], ["Ge", 0.8842, 0.1247, 0.0464], ["Si", 0.6208, 0.8737, 0.0424], ["Ge", 0.8861, 0.6424, 0.0407], ["Si", 0.012, 0.2343, 0.0041], ["Ge", 0.222, 0.0254, 0.0007], ["Si", 0.0294, 0.7346, 0.9935], ["Ge", 0.2259, 0.5124, 0.9983], ["Si", 0.5451, 0.2314, 0.9975], ["Ge", 0.746, 0.0133, 0.0049], ["Si", 0.5251, 0.7401, 0.9968], ["Ge", 0.7423, 0.5395, 0.9985], ["O", 0.0908, 0.3723, 0.9093], ["Al", 0.7859, 0.0991, 0.7451], ["O", 0.9327, 0.0568, 0.7253], ["O", 0.681, 0.5711, 0.5429], ["O", 0.7841, 0.2513, 0.7599], ["O", 0.5703, 0.3541, 0.57], ["O", 0.9742, 0.8, 0.9533], ["Si", 0.2383, 0.3527, 0.9149], ["O", 0.9289, 0.4785, 0.755], ["O", 0.4383, 0.1385, 0.6591], ["Si", 0.415, 0.0693, 0.6146], ["Al", 0.5006, 0.1288, 0.744], ["Si", 0.7854, 0.4943, 0.856], ["O", 0.0304, 0.8565, 0.7522], ["Si", 0.9039, 0.9063, 0.9284], ["O", 0.0597, 0.425, 0.8197], ["Al", 0.212, 0.9158, 0.6415], ["Si", 0.4984, 0.2496, 0.5473], ["Al", 0.2093, 0.0692, 0.7218], ["O", 0.1365, 0.0717, 0.7714], ["O", 0.9982, 0.2743, 0.5003], ["O", 0.4468, 0.0334, 0.9179], ["O", 0.3548, 0.0565, 0.7486], ["Si", 0.5901, 0.7618, 0.8018], ["Al", 0.7532, 0.7807, 0.6621], ["O", 0.8357, 0.5125, 0.9568], ["O", 0.2288, 0.7165, 0.4603], ["O", 0.2738, 0.4308, 0.9544], ["O", 0.1178, 0.0833, 0.5302], ["O", 0.2259, 0.716, 0.7376], ["O", 0.3038, 0.3951, 0.8738], ["O", 0.1188, 0.625, 0.979], ["O", 0.3374, 0.8029, 0.6356], ["Si", 0.0193, 0.7765, 0.6228], ["O", 0.5026, 0.956, 0.6102], ["O", 0.4653, 0.7602, 0.8258], ["Al", 0.9857, 0.9982, 0.7773], ["O", 0.8264, 0.3294, 0.553], ["O", 0.8048, 0.3964, 0.6839], ["O", 0.8716, 0.4887, 0.4989], ["Si", 0.259, 0.6763, 0.6384], ["Si", 0.3799, 0.4072, 0.4811], ["O", 0.7297, 0.5045, 0.6128], ["O", 0.0654, 0.6517, 0.7919], ["O", 0.118, 0.1453, 0.9893], ["O", 0.2032, 0.2037, 0.4659], ["Si", 0.0843, 0.1613, 0.4905], ["O", 0.5026, 0.6369, 0.615], ["O", 0.3786, 0.3725, 0.6513], ["O", 0.6862, 0.7748, 0.6111], ["Si", 0.7279, 0.5026, 0.6638], ["O", 0.2236, 0.5997, 0.5998], ["O", 0.2716, 0.4973, 0.4917], ["Si", 0.9853, 0.5293, 0.7962], ["Si", 0.5483, 0.5178, 0.7723], ["O", 0.3867, 0.8858, 0.4348], ["Al", 0.7061, 0.751, 0.8811], ["Si", 0.0399, 0.0569, 0.8658], ["O", 0.5644, 0.1804, 0.7907], ["Al", 0.0611, 0.9571, 0.5521], ["O", 0.0391, 0.4401, 0.5557], ["O", 0.6284, 0.6476, 0.9799], ["O", 0.8308, 0.8533, 0.889], ["O", 0.2746, 0.0361, 0.6173], ["Al", 0.3923, 0.3339, 0.8358], ["Al", 0.0172, 0.3456, 0.8611], ["O", 0.0916, 0.8926, 0.5999], ["O", 0.6768, 0.5894, 0.4434], ["O", 0.5887, 0.164, 0.5221], ["O", 0.0736, 0.5388, 0.4519], ["O", 0.2174, 0.841, 0.8057], ["O", 1.0, 0.0029, 0.9095], ["O", 0.1418, 0.9693, 0.687], ["O", 0.4504, 0.8202, 0.9634], ["O", 0.8179, 0.0013, 0.7852], ["Al", 0.0924, 0.5798, 0.5691], ["O", 0.8907, 0.8864, 0.4376], ["Al", 0.4554, 0.5131, 0.6501], ["O", 0.3047, 0.2443, 0.7993], ["O", 0.3277, 0.5958, 0.6727], ["O", 0.7264, 0.2164, 0.4611], ["O", 0.6249, 0.6225, 0.7939], ["O", 0.5828, 0.8258, 0.9011], ["Al", 0.846, 0.8881, 0.4915], ["O", 0.446, 0.2714, 0.7239], ["O", 0.636, 0.0605, 0.7247], ["O", 0.8849, 0.4134, 0.8844], ["Al", 0.2975, 0.3117, 0.7498], ["O", 0.7159, 0.5955, 0.8818], ["O", 0.5486, 0.0597, 0.4527], ["O", 0.7062, 0.8065, 0.8296], ["O", 0.6399, 0.1236, 0.9883], ["O", 0.402, 0.0113, 0.8263], ["O", 0.4279, 0.1668, 0.5789], ["O", 0.7384, 0.9972, 0.4947], ["O", 0.5878, 0.485, 0.6738], ["Al", 0.7537, 0.5885, 0.4953], ["O", 0.9356, 0.2868, 0.9671], ["O", 0.2443, 0.221, 0.7034], ["Si", 0.1714, 0.6012, 0.483], ["Al", 0.9309, 0.4084, 0.9357], ["Si", 0.9366, 0.3845, 0.5271], ["Al", 0.6614, 0.3113, 0.7929], ["Al", 0.7898, 0.9488, 0.8358], ["O", 0.5067, 0.2801, 0.9536], ["O", 0.5803, 0.8498, 0.7642], ["Al", 0.3069, 0.5857, 0.7282], ["O", 0.3656, 0.3531, 0.4355], ["O", 0.6753, 0.0432, 0.8523], ["O", 0.7844, 0.7416, 0.4802], ["O", 0.2317, 0.9675, 0.9521], ["O", 0.4023, 0.3109, 0.5161], ["Si", 0.3772, 0.2564, 0.6787], ["O", 0.5911, 0.8248, 0.6771], ["Al", 0.8115, 0.3967, 0.7358], ["O", 0.4856, 0.4175, 0.803], ["O", 0.0028, 0.1928, 0.8575], ["O", 0.7136, 0.3842, 0.8354], ["O", 0.479, 0.2228, 0.8642], ["Al", 0.5157, 0.8094, 0.6299], ["Si", 0.1383, 0.7633, 0.7725], ["Al", 0.5403, 0.0963, 0.8366], ["O", 0.503, 0.4853, 0.4723], ["O", 0.9828, 0.6687, 0.5951], ["O", 0.8075, 0.9677, 0.958], ["O", 0.2856, 0.207, 0.9184], ["O", 0.9727, 0.9722, 0.8324], ["O", 0.4569, 0.5783, 0.7419], ["O", 0.134, 0.7472, 0.6536], ["Al", 0.9543, 0.9091, 0.7036], ["O", 0.7936, 0.8705, 0.7077], ["O", 0.8727, 0.5668, 0.8255], ["Al", 0.4487, 0.195, 0.9157], ["O", 0.1174, 0.6527, 0.5235], ["Al", 0.6416, 0.8978, 0.7202], ["O", 0.8931, 0.3754, 0.4266], ["Al", 0.6507, 0.6338, 0.5921], ["Al", 0.7101, 0.4173, 0.5681], ["Si", 0.4632, 0.8801, 0.9185], ["O", 0.9224, 0.8388, 0.6527], ["Al", 0.2752, 0.0255, 0.9067], ["O", 0.3406, 0.8671, 0.8894], ["Al", 0.3493, 0.8559, 0.835], ["Si", 0.6544, 0.1078, 0.4837], ["O", 0.9491, 0.8862, 0.5288], ["O", 0.1888, 0.0481, 0.8606], ["Al", 0.2753, 0.0811, 0.8009], ["O", 0.7796, 0.6329, 0.6753], ["O", 0.6572, 0.4296, 0.755], ["O", 0.0195, 0.0668, 0.4584], ["O", 0.2466, 0.4514, 0.7433]]}, "structure_after_r2scan": {"lattice_angstrom": [[11.106, 0.0, 0.0], [0.0, 11.106, 0.0], [0.0, 0.0, 33.138]], "sites_fractional": [["Si", 0.9778, 0.9846, 0.4192], ["Ge", 0.2442, 0.2452, 0.4179], ["Si", 0.9904, 0.4706, 0.4167], ["Ge", 0.2774, 0.7726, 0.4157], ["Si", 0.4794, 0.9775, 0.4181], ["Ge", 0.773, 0.2665, 0.4144], ["Si", 0.5453, 0.5141, 0.4258], ["Ge", 0.7607, 0.7424, 0.4221], ["Si", 0.1211, 0.3672, 0.3747], ["Ge", 0.3767, 0.118, 0.3769], ["Si", 0.1235, 0.8784, 0.3787], ["Ge", 0.3968, 0.6203, 0.3816], ["Si", 0.623, 0.3752, 0.3782], ["Ge", 0.8797, 0.1189, 0.3748], ["Si", 0.6225, 0.8677, 0.3803], ["Ge", 0.8889, 0.6217, 0.3783], ["Si", 0.0015, 0.2461, 0.3334], ["Ge", 0.2443, 0.0006, 0.3346], ["Si", 0.0053, 0.7517, 0.3359], ["Ge", 0.2531, 0.5011, 0.3375], ["Si", 0.501, 0.2496, 0.3362], ["Ge", 0.7429, 0.9955, 0.3358], ["Si", 0.5054, 0.7474, 0.3357], ["Ge", 0.7479, 0.5031, 0.3361], ["Si", 0.1223, 0.125, 0.2933], ["Ge", 0.3778, 0.375, 0.2933], ["Si", 0.1223, 0.625, 0.2933], ["Ge", 0.3778, 0.875, 0.2933], ["Si", 0.6223, 0.125, 0.2933], ["Ge", 0.8778, 0.375, 0.2933], ["Si", 0.6223, 0.625, 0.2933], ["Ge", 0.8778, 0.875, 0.2933], ["Si", 0.0027, 0.0, 0.2514], ["Ge", 0.2472, 0.25, 0.2514], ["Si", 0.0027, 0.5, 0.2514], ["Ge", 0.2472, 0.75, 0.2514], ["Si", 0.5027, 0.0, 0.2514], ["Ge", 0.7472, 0.25, 0.2514], ["Si", 0.5027, 0.5, 0.2514], ["Ge", 0.7472, 0.75, 0.2514], ["Si", 0.1223, 0.375, 0.2095], ["Ge", 0.3778, 0.125, 0.2095], ["Si", 0.1223, 0.875, 0.2095], ["Ge", 0.3778, 0.625, 0.2095], ["Si", 0.6223, 0.375, 0.2095], ["Ge", 0.8778, 0.125, 0.2095], ["Si", 0.6223, 0.875, 0.2095], ["Ge", 0.8778, 0.625, 0.2095], ["Si", 0.0027, 0.25, 0.1676], ["Ge", 0.2472, 0.0, 0.1676], ["Si", 0.0027, 0.75, 0.1676], ["Ge", 0.2472, 0.5, 0.1676], ["Si", 0.5027, 0.25, 0.1676], ["Ge", 0.7472, 0.0, 0.1676], ["Si", 0.5027, 0.75, 0.1676], ["Ge", 0.7472, 0.5, 0.1676], ["Si", 0.1223, 0.125, 0.1257], ["Ge", 0.3778, 0.375, 0.1257], ["Si", 0.1223, 0.625, 0.1257], ["Ge", 0.3778, 0.875, 0.1257], ["Si", 0.6223, 0.125, 0.1257], ["Ge", 0.8778, 0.375, 0.1257], ["Si", 0.6223, 0.625, 0.1257], ["Ge", 0.8778, 0.875, 0.1257], ["Si", 0.002, 0.996, 0.085], ["Ge", 0.2478, 0.2522, 0.0824], ["Si", 0.9957, 0.507, 0.0841], ["Ge", 0.2485, 0.7485, 0.0818], ["Si", 0.4963, 0.0041, 0.0829], ["Ge", 0.7444, 0.2552, 0.0836], ["Si", 0.4998, 0.5002, 0.0814], ["Ge", 0.7459, 0.7541, 0.0845], ["Si", 0.1102, 0.3776, 0.0439], ["Ge", 0.3792, 0.1306, 0.0373], ["Si", 0.1165, 0.8722, 0.0409], ["Ge", 0.3763, 0.6233, 0.0366], ["Si", 0.6244, 0.3811, 0.038], ["Ge", 0.8775, 0.1233, 0.0463], ["Si", 0.6151, 0.873, 0.0431], ["Ge", 0.8797, 0.64, 0.0412], ["Si", 0.0061, 0.2344, 0.005], ["Ge", 0.2138, 0.024, 0.0014], ["Si", 0.021, 0.7341, 0.9952], ["Ge", 0.2169, 0.5099, 0.9987], ["Si", 0.5359, 0.2288, 0.9978], ["Ge", 0.7369, 0.0116, 0.0056], ["Si", 0.5179, 0.7398, 0.998], ["Ge", 0.7351, 0.5379, 0.999], ["O", 0.0726, 0.366, 0.9083], ["Al", 0.7607, 0.087, 0.7447], ["O", 0.9052, 0.0391, 0.7243], ["O", 0.6617, 0.5684, 0.5416], ["O", 0.7593, 0.2403, 0.7587], ["O", 0.5514, 0.351, 0.5697], ["O", 0.9601, 0.7947, 0.9548], ["Si", 0.2204, 0.348, 0.9144], ["O", 0.9038, 0.466, 0.754], ["O", 0.4053, 0.1266, 0.6573], ["Si", 0.3912, 0.0608, 0.6115], ["Al", 0.4781, 0.1211, 0.7436], ["Si", 0.7643, 0.4825, 0.856], ["O", 0.0053, 0.8439, 0.7522], ["Si", 0.8867, 0.8967, 0.929], ["O", 0.0361, 0.413, 0.8185], ["Al", 0.1915, 0.9121, 0.6396], ["Si", 0.4836, 0.2451, 0.5461], ["Al", 0.1916, 0.0601, 0.7219], ["O", 0.1146, 0.0608, 0.7713], ["O", 0.9815, 0.2724, 0.4995], ["O", 0.4296, 0.0273, 0.9176], ["O", 0.3342, 0.0489, 0.7494], ["Si", 0.5657, 0.7523, 0.8028], ["Al", 0.7209, 0.7667, 0.6626], ["O", 0.8265, 0.5107, 0.9567], ["O", 0.2153, 0.7172, 0.4605], ["O", 0.2559, 0.427, 0.9536], ["O", 0.0991, 0.0845, 0.5315], ["O", 0.2043, 0.7063, 0.7379], ["O", 0.2852, 0.3903, 0.8732], ["O", 0.112, 0.6261, 0.9808], ["O", 0.3124, 0.7948, 0.6348], ["Si", 0.994, 0.7704, 0.6235], ["O", 0.4793, 0.9472, 0.6094], ["O", 0.4418, 0.7495, 0.8273], ["Al", 0.9639, 0.9883, 0.7769], ["O", 0.8072, 0.3257, 0.5516], ["O", 0.7768, 0.3844, 0.6824], ["O", 0.854, 0.488, 0.4986], ["Si", 0.2332, 0.669, 0.6384], ["Si", 0.3701, 0.4068, 0.4804], ["O", 0.7058, 0.4988, 0.6117], ["O", 0.0413, 0.6393, 0.7909], ["O", 0.114, 0.1478, 0.9905], ["O", 0.1889, 0.2016, 0.4662], ["Si", 0.0694, 0.1598, 0.4907], ["O", 0.4765, 0.6276, 0.6136], ["O", 0.3486, 0.3627, 0.6505], ["O", 0.6589, 0.7657, 0.6117], ["Si", 0.6985, 0.4899, 0.6623], ["O", 0.1995, 0.5911, 0.6001], ["O", 0.2686, 0.5024, 0.493], ["Si", 0.9611, 0.5169, 0.7951], ["Si", 0.526, 0.509, 0.7716], ["O", 0.38, 0.884, 0.4358], ["Al", 0.6867, 0.7404, 0.8815], ["Si", 0.0196, 0.047, 0.8656], ["O", 0.5416, 0.1712, 0.7903], ["Al", 0.0432, 0.9582, 0.5534], ["O", 0.0185, 0.4362, 0.5555], ["O", 0.6225, 0.6491, 0.9807], ["O", 0.8121, 0.8419, 0.89], ["O", 0.2516, 0.0241, 0.6102], ["Al", 0.3714, 0.3253, 0.8355], ["Al", 0.9967, 0.336, 0.8607], ["O", 0.0626, 0.89, 0.6019], ["O", 0.6653, 0.5901, 0.4421], ["O", 0.5782, 0.1613, 0.5221], ["O", 0.0677, 0.5301, 0.4529], ["O", 0.1928, 0.8279, 0.8066], ["O", 0.9815, 0.9931, 0.9092], ["O", 0.1382, 0.9631, 0.6861], ["O", 0.4398, 0.8194, 0.9648], ["O", 0.7954, 0.9925, 0.7855], ["Al", 0.0703, 0.5765, 0.5682], ["O", 0.8824, 0.8836, 0.4368], ["Al", 0.4268, 0.5023, 0.6475], ["O", 0.2831, 0.2361, 0.7992], ["O", 0.304, 0.5878, 0.6721], ["O", 0.7155, 0.2187, 0.4615], ["O", 0.6009, 0.6136, 0.794], ["O", 0.5638, 0.8163, 0.9011], ["Al", 0.8362, 0.8868, 0.4905], ["O", 0.4237, 0.2616, 0.7225], ["O", 0.6108, 0.0483, 0.7245], ["O", 0.8648, 0.4034, 0.8844], ["Al", 0.2762, 0.3038, 0.7495], ["O", 0.6948, 0.5843, 0.8815], ["O", 0.5395, 0.0583, 0.4529], ["O", 0.684, 0.7965, 0.83], ["O", 0.6335, 0.1236, 0.9886], ["O", 0.3789, 0.0018, 0.8266], ["O", 0.4128, 0.1615, 0.5776], ["O", 0.7306, 0.9977, 0.4939], ["O", 0.5583, 0.4681, 0.6711], ["Al", 0.7371, 0.5886, 0.494], ["O", 0.9273, 0.2851, 0.9683], ["O", 0.2209, 0.2137, 0.7044], ["Si", 0.1623, 0.5996, 0.4831], ["Al", 0.9161, 0.4023, 0.9353], ["Si", 0.918, 0.3815, 0.5259], ["Al", 0.6384, 0.3024, 0.7923], ["Al", 0.767, 0.9395, 0.8359], ["O", 0.4923, 0.2726, 0.9536], ["O", 0.5523, 0.8417, 0.7656], ["Al", 0.285, 0.5769, 0.7274], ["O", 0.3485, 0.3549, 0.4352], ["O", 0.6523, 0.0335, 0.8523], ["O", 0.7718, 0.7411, 0.4793], ["O", 0.2156, 0.9648, 0.9527], ["O", 0.3892, 0.3062, 0.5144], ["Si", 0.3505, 0.2464, 0.6776], ["O", 0.5586, 0.813, 0.6772], ["Al", 0.7864, 0.3854, 0.7342], ["O", 0.4648, 0.4074, 0.8023], ["O", 0.9823, 0.183, 0.8575], ["O", 0.6923, 0.3725, 0.8352], ["O", 0.4587, 0.2149, 0.8638], ["Al", 0.4882, 0.8006, 0.629], ["Si", 0.1153, 0.7516, 0.7725], ["Al", 0.5178, 0.0871, 0.8364], ["O", 0.4971, 0.4778, 0.4709], ["O", 0.9597, 0.6651, 0.5943], ["O", 0.792, 0.9615, 0.9582], ["O", 0.2684, 0.2025, 0.9181], ["O", 0.9514, 0.9628, 0.8321], ["O", 0.4351, 0.5696, 0.7413], ["O", 0.1085, 0.7378, 0.6538], ["Al", 0.9149, 0.8876, 0.706], ["O", 0.7591, 0.851, 0.7095], ["O", 0.8498, 0.5548, 0.8248], ["Al", 0.4312, 0.1892, 0.9158], ["O", 0.1037, 0.6486, 0.5234], ["Al", 0.6082, 0.8853, 0.7204], ["O", 0.8854, 0.3753, 0.4276], ["Al", 0.6249, 0.6269, 0.5906], ["Al", 0.6909, 0.4143, 0.5659], ["Si", 0.4462, 0.874, 0.919], ["O", 0.8948, 0.8236, 0.655], ["Al", 0.2572, 0.0185, 0.9066], ["O", 0.3218, 0.86, 0.8905], ["Al", 0.3256, 0.846, 0.8359], ["Si", 0.6453, 0.1078, 0.4832], ["O", 0.9363, 0.8836, 0.5289], ["O", 0.1688, 0.0395, 0.8606], ["Al", 0.2534, 0.0732, 0.8009], ["O", 0.7451, 0.6195, 0.6767], ["O", 0.6353, 0.4213, 0.7545], ["O", 0.0068, 0.0624, 0.4593], ["O", 0.2252, 0.4435, 0.7435]]}, "definitions": "The barrier for holes is the channel's valence edge less the insulator's, and that for electrons is the insulator's conduction edge less the channel's. By our own rule, the glass's valence edge passes over one filled level for every 20 anions, which in oxides usually puts it 0.2 to 0.7 eV under the highest, and with nitrogen can put it further. Its conduction edge passes over up to as many empty levels that are spread over fewer than ten atoms.", "run_times": ["r²SCAN and HSE06 on the channel's crystal in our DFT code (8 atoms): 40 s on 16 vCPUs (AMD EPYC).", "melt, quench and vibrations of the glass with PET-MAD, 6 runs (116 atoms): 2,317 to 2,415 s each on 4 vCPUs (AMD EPYC).", "r²SCAN relaxation of the glass in our DFT code, 6 runs (116 atoms): 118 to 211 s each on 16 vCPUs (AMD EPYC, Intel Xeon).", "levels of the glass in our DFT code, once with HSE06 and twice with dielectric-dependent PBE0, 6 runs (116 atoms): 167 to 314 s each on 16 vCPUs (AMD EPYC, Intel Xeon).", "melt and quench of the insulator on the channel with PET-MAD, 10 runs (239 atoms): 990 to 1,347 s each on 16 vCPUs (AMD EPYC).", "r²SCAN relaxation of the stack in our DFT code, 10 runs (239 atoms): 164 to 600 s each on 16 vCPUs (AMD EPYC, Intel Xeon)."]}